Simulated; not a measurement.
{"formula": "Au5In4Ge", "space_group": "P1", "property": "Bader charges", "method": {"name": "r²SCAN, with Bader's analysis of the density", "program": "our DFT code", "known_error": "In our tests on over 100 crystals, our DFT code's and VASP's mean charges of an element differed by 0.01 e in the median, and by about 0.3 e at most, in perchlorates, where our DFT code's match a calculation with all the electrons."}, "notes": ["Sites are numbered by element in the order of the structure's list, and are given only where an element's atoms differ by 0.05 e or more.", "A Bader charge is not an oxidation state: in a salt it's usually smaller, and in an alloy it also counts how the atoms share the space.", "Our own script averages the atoms' charges, and gives any maximum of the density on a bond between two like atoms of a non-metal or metalloid to those atoms.", "Electrons between the atoms, as in an electride, count as an atom's unless the density has a maximum there.", "The values leave out spin–orbit coupling."], "caution": "The crystal's structure or ground state is in some doubt; see the notes after the results.", "structure": {"cell": {"a": 5.503, "b": 6.916, "c": 6.639, "alpha": 87.9, "beta": 109.36, "gamma": 115.55}, "sites": [["Au", "1a", 0, 0, 0], ["Au", "1a", 0.1982, 0.6949, 0.532], ["Au", "1a", 0.3343, 0.5141, 0.1988], ["Au", "1a", 0.729, 0.3134, 0.8903], ["Au", "1a", 0.8893, 1.1799, 0.3337], ["In", "1a", 0.2143, 0.3531, 0.7684], ["In", "1a", 0.4077, 0.8774, 0.961], ["In", "1a", 0.4374, 0.1612, 0.4447], ["In", "1a", 0.7735, 0.8108, 0.5661], ["Ge", "1a", 0.8337, 0.631, 0.1514]], "relaxed_in": "r²SCAN", "starting_structure": "a calculated one from the Alexandria database"}, "values": {"mean_charges_e": {"Au": -0.68, "In": 0.74, "Ge": 0.44}, "charges_of_unlike_sites_e": {"Au1": -0.7, "Au2": -0.8, "Au3": -0.59, "Au4": -0.66, "Au5": -0.65, "In1": 0.75, "In2": 0.77, "In3": 0.71, "In4": 0.74}, "mean_basin_volumes_Å3": {"Au": 23.8, "In": 19.3, "Ge": 17.0}}, "ground_state": {"method": "r²SCAN", "program": "our DFT code", "energy_above_hull_meV_per_atom": 62, "magnetic_order": "none"}, "notes_on_the_results": {"notes": ["The remaining notes are on the crystal's structure and ground state.", "The crystal's relaxation moved far from the starting structure."]}, "run_times": {"this_property": ["Our DFT code, r²SCAN single point with Bader charges (10 atoms, 432 k-points): 44 s on 16 vCPUs (AMD EPYC)."]}}